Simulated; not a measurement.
{"formula": "K2CaMnI6", "space_group": "R-3", "property": "effective masses", "method": {"name": "r²SCAN+U+rVV10 without spin–orbit coupling or phonons, as the bare bands' conductivity masses, averaged over each edge's carriers at 300 K", "program": "The DFT code and BoltzTraP2 26.3.1"}, "notes": ["A carrier's mass is the harmonic mean over directions.", "The distance to the next band is the least at one k-point, among the states within 0.1 eV of the edge.", "Spin–orbit coupling on its heavy atoms can change the masses markedly.", "The moments are held in their order, which a real crystal may have lost at 300 K. Another order, even of nearly the same energy, can halve or double a heavy mass.", "These masses can depend strongly on the U, and with the same U two codes differed by a quarter in one of our tests. Real carriers in such a crystal may hop as small polarons, which are left out.", "The remaining notes are on the crystal's structure and ground state.", "In our tests on five chlorides and bromides, the gap in r²SCAN with a U was up to 1.5 eV too narrow.", "With spin–orbit coupling a gap in r²SCAN+U+rVV10 is usually too narrow, so it needn't be nearer the real one than the gap without.", "r²SCAN+U+rVV10 can choose the wrong magnetic order, or give one to a crystal that really has none."], "caution": "Some of these results are doubtful; see the notes after them.", "values": {"electron_mass_mₑ": 6.2, "electron_masses_by_direction_mₑ": {"in the ab plane": 6.3, "along c": 6.0}, "electron_density_of_states_mass_mₑ": 3.4, "effective_density_of_conduction_states_at_300_K_per_cm3": 1.6e+20, "distance_to_the_next_conduction_band_of_its_spin_eV": 0.01, "hole_mass_mₑ": 2.5, "hole_masses_by_direction_mₑ": {"in the ab plane": 4.5, "along c": 1.4}, "hole_density_of_states_mass_mₑ": 7.6, "effective_density_of_valence_states_at_300_K_per_cm3": 5.2e+20, "distance_to_the_next_valence_band_of_its_spin_eV": 0.0}, "structure": {"cell": {"a": 8.294, "c": 20.003}, "sites": [["K", "6c", 0, 0, 0.2787], ["Ca", "3a", 0, 0, 0], ["Mn", "3b", 0, 0, 0.5], ["I", "18f", 0.0137, 0.4165, 0.2484]], "relaxed_in": "r²SCAN+U+rVV10 (U = 1.7 eV on Mn)", "starting_structure": "a calculated one from the Alexandria database"}, "ground_state": {"method": "r²SCAN+U+rVV10", "program": "dft", "energy_above_hull_meV_per_atom": 51, "magnetic_order": "antiferromagnetic"}, "notes_on_the_results": {"notes": ["The magnetic cell is twice as large as the crystal's primitive cell. That folds the bands, so the next band can be the same one, brought from another wavevector.", "The remaining notes are on the crystal's structure and ground state.", "The spins lie 8.2 Å or more apart and hardly couple, so they would be paramagnetic at all but the lowest temperatures.", "The ground state's band edges weren't searched for again with spin–orbit coupling, so its gap with that may be too wide."], "on_the_method": {"known_error": "We have no test on magnets or on bands as narrow as its electrons', whose masses depend strongly on the functional and the U, and whose real carriers often hop as small polarons."}}, "run_times": {"this_property": ["r²SCAN+U+rVV10 single point with band energies, 7 runs (20 atoms, 49 k-points, spin-polarised): from 10 s (bands at 1 k-point) to 3.4 min (bands at 320 k-points) on 16 vCPUs (AMD EPYC), summing to 11 min.", "BoltzTraP2, band interpolation and Boltzmann transport (20 atoms, 30 bands, 379 irreducible k-points): 9 s on 4 vCPUs (AMD EPYC).", "Together these used 2.9 vCPU-hours."]}}